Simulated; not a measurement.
{"series": "A metal's adatom takes a ligand from the terrace and desorbs (the metal and its face: Ru on Ru(10-10); the element that it takes: Cl; the atoms of that element that it already has: 0; the atoms of that element on the cell's terrace: 1)", "what_changes": "its other ligands, which are O atoms", "about": "These values are gathered from the members' own records, and the series may have further members that aren't given here. A pair of members is compared in the methods that have both. The methods disagree on it if two put it in opposite orders, each by more than any stated margin, and it's otherwise too close to tell if one is within that margin. Signs are counted likewise. A percentage is null where the mean size is within the margin. Agreement between methods doesn't show that they're right.", "quantities": [{"quantity": "the barrier to the ligand's uptake, from the lowest earlier minimum, in eV", "methods_and_checks": ["Plane-wave PAW DFT on slabs in the DFT code, with no zero-point terms. A learned potential proposed the structures, r²SCAN+rVV10 converged them, and any other method is a single point on those. This sort of step hasn't been checked against measurements. In a related check of 14 measured bonds of H, O, Cl and I atoms to metals, r²SCAN+rVV10 overbound by a mean 12% (28% in the four with a halogen), where RPBE erred by 5%. The methods' agreement is therefore also counted without them. Each member's path starts from just one arrangement. So a difference of several tenths of an eV, or as much as a barrier itself, may only reflect the side from which the ligand comes, or a missed path."], "members": [{"member": "0", "note": "Its own record lists a doubt. The barrier's saddle is that of the approach across the terrace, with the new bond's atoms still 3.5 Å apart.", "r²SCAN+rVV10": 0.44, "rev-vdW-DF2": 0.43, "RPBE": 0.37}, {"member": "1", "note": "Its own record lists a doubt. The barrier's saddle is that of the approach across the terrace, with the new bond's atoms still 3.3 Å apart. Its path ends 0.39 eV above the lowest adsorbed product found.", "r²SCAN+rVV10": 0.44, "rev-vdW-DF2": 0.45, "RPBE": 0.41}, {"member": "2", "note": "Its own record lists a doubt.", "r²SCAN+rVV10": 0.53, "rev-vdW-DF2": 0.53, "RPBE": 0.5}, {"member": "3", "note": "Its own record lists a doubt. The barrier's saddle is that of the approach across the terrace, with the new bond's atoms still 3.4 Å apart.", "r²SCAN+rVV10": 0.53, "rev-vdW-DF2": 0.52, "RPBE": 0.49}], "agreement": {"margin": 0.03, "rev-vdW-DF2 against r²SCAN+rVV10": {"on_each_member's_sign": {"agree": 4, "disagree": 0}, "on_each_pair's_order": {"agree": 4, "disagree": 0, "too_close_to_tell": 2}, "mean_difference": -0.0025, "mean_absolute_difference_as_percent_of_the_mean_size": 1.5, "mean_absolute_difference_in_changes_between_members_as_percent_of_their_mean_size": 19.4}, "RPBE against r²SCAN+rVV10": {"on_each_member's_sign": {"agree": 4, "disagree": 0}, "on_each_pair's_order": {"agree": 4, "disagree": 0, "too_close_to_tell": 2}, "mean_difference": -0.0425, "mean_absolute_difference_as_percent_of_the_mean_size": 8.8, "mean_absolute_difference_in_changes_between_members_as_percent_of_their_mean_size": 36.1}}}, {"quantity": "the reaction energy of the ligand's uptake, to the lowest adsorbed product found, in eV", "methods_and_checks": ["Plane-wave PAW DFT on slabs in the DFT code, with no zero-point terms. A learned potential proposed the structures, r²SCAN+rVV10 converged them, and any other method is a single point on those. This sort of step hasn't been checked against measurements. In a related check of 14 measured bonds of H, O, Cl and I atoms to metals, r²SCAN+rVV10 overbound by a mean 12% (28% in the four with a halogen), where RPBE erred by 5%. The methods' agreement is therefore also counted without them."], "members": [{"member": "0", "note": "Its own record lists a doubt.", "r²SCAN+rVV10": -0.08, "rev-vdW-DF2": -0.01, "RPBE": 0.04}, {"member": "1", "note": "Its own record lists a doubt.", "r²SCAN+rVV10": -0.43, "rev-vdW-DF2": -0.4, "RPBE": -0.32}, {"member": "2", "note": "Its own record lists a doubt.", "r²SCAN+rVV10": 0.47, "rev-vdW-DF2": 0.47, "RPBE": 0.52}, {"member": "3", "note": "Its own record lists a doubt.", "r²SCAN+rVV10": 0.08, "rev-vdW-DF2": 0.15, "RPBE": 0.26}], "agreement": {"margin": 0.03, "rev-vdW-DF2 against r²SCAN+rVV10": {"on_each_member's_sign": {"agree": 3, "disagree": 0, "too_close_to_tell": 1}, "on_each_pair's_order": {"agree": 6, "disagree": 0}, "mean_difference": 0.0425, "mean_absolute_difference_as_percent_of_the_mean_size": 16.0, "mean_absolute_difference_in_changes_between_members_as_percent_of_their_mean_size": 8.7}, "RPBE against r²SCAN+rVV10": {"on_each_member's_sign": {"agree": 3, "disagree": 1}, "on_each_pair's_order": {"agree": 6, "disagree": 0}, "mean_difference": 0.115, "mean_absolute_difference_as_percent_of_the_mean_size": 43.4, "mean_absolute_difference_in_changes_between_members_as_percent_of_their_mean_size": 14.0}}}, {"quantity": "the desorption energy of the lowest adsorbed product found, in eV", "methods_and_checks": ["Plane-wave PAW DFT on slabs in the DFT code, with no zero-point terms. A learned potential proposed the structures, r²SCAN+rVV10 converged them, and any other method is a single point on those. This sort of step hasn't been checked against measurements. In a related check of 14 measured bonds of H, O, Cl and I atoms to metals, r²SCAN+rVV10 overbound by a mean 12% (28% in the four with a halogen), where RPBE erred by 5%. The methods' agreement is therefore also counted without them."], "members": [{"member": "0", "note": "Its own record lists a doubt.", "r²SCAN+rVV10": 6.3, "rev-vdW-DF2": 6.65, "RPBE": 5.27}, {"member": "1", "note": "Its own record lists a doubt.", "r²SCAN+rVV10": 6.92, "rev-vdW-DF2": 7.01, "RPBE": 5.41}, {"member": "2", "note": "Its own record lists a doubt.", "r²SCAN+rVV10": 6.74, "rev-vdW-DF2": 6.38, "RPBE": 4.68}, {"member": "3", "note": "Its own record lists a doubt.", "r²SCAN+rVV10": 8.21, "rev-vdW-DF2": 7.67, "RPBE": 5.61}], "agreement": {"margin": 0.03, "all methods but RPBE": {"on_each_member's_sign": {"agree": 4, "disagree": 0}, "on_each_pair's_order": {"agree": 5, "disagree": 1}}, "all methods": {"on_each_member's_sign": {"agree": 4, "disagree": 0}, "on_each_pair's_order": {"agree": 5, "disagree": 1}}, "rev-vdW-DF2 against r²SCAN+rVV10": {"on_each_member's_sign": {"agree": 4, "disagree": 0}, "on_each_pair's_order": {"agree": 5, "disagree": 1}, "mean_difference": -0.115, "mean_absolute_difference_as_percent_of_the_mean_size": 4.8, "mean_absolute_difference_in_changes_between_members_as_percent_of_their_mean_size": 52.8}, "RPBE against r²SCAN+rVV10": {"on_each_member's_sign": {"agree": 4, "disagree": 0}, "on_each_pair's_order": {"agree": 5, "disagree": 1}, "mean_difference": -1.8, "mean_absolute_difference_as_percent_of_the_mean_size": 25.6, "mean_absolute_difference_in_changes_between_members_as_percent_of_their_mean_size": 89.0}}}, {"quantity": "the reaction energy, to the product in the gas, in eV", "methods_and_checks": ["Plane-wave PAW DFT on slabs in the DFT code, with no zero-point terms. A learned potential proposed the structures, r²SCAN+rVV10 converged them, and any other method is a single point on those. This sort of step hasn't been checked against measurements. In a related check of 14 measured bonds of H, O, Cl and I atoms to metals, r²SCAN+rVV10 overbound by a mean 12% (28% in the four with a halogen), where RPBE erred by 5%. The methods' agreement is therefore also counted without them."], "members": [{"member": "0", "note": "Its own record lists a doubt.", "r²SCAN+rVV10": 6.22, "rev-vdW-DF2": 6.63, "RPBE": 5.31}, {"member": "1", "note": "Its own record lists a doubt.", "r²SCAN+rVV10": 6.49, "rev-vdW-DF2": 6.61, "RPBE": 5.09}, {"member": "2", "note": "Its own record lists a doubt.", "r²SCAN+rVV10": 7.2, "rev-vdW-DF2": 6.85, "RPBE": 5.2}, {"member": "3", "note": "Its own record lists a doubt.", "r²SCAN+rVV10": 8.29, "rev-vdW-DF2": 7.82, "RPBE": 5.87}], "agreement": {"margin": 0.03, "all methods but RPBE": {"on_each_member's_sign": {"agree": 4, "disagree": 0}, "on_each_pair's_order": {"agree": 5, "disagree": 0, "too_close_to_tell": 1}}, "all methods": {"on_each_member's_sign": {"agree": 4, "disagree": 0}, "on_each_pair's_order": {"agree": 4, "disagree": 2}}, "rev-vdW-DF2 against r²SCAN+rVV10": {"on_each_member's_sign": {"agree": 4, "disagree": 0}, "on_each_pair's_order": {"agree": 5, "disagree": 0, "too_close_to_tell": 1}, "mean_difference": -0.0725, "mean_absolute_difference_as_percent_of_the_mean_size": 4.8, "mean_absolute_difference_in_changes_between_members_as_percent_of_their_mean_size": 44.9}, "RPBE against r²SCAN+rVV10": {"on_each_member's_sign": {"agree": 4, "disagree": 0}, "on_each_pair's_order": {"agree": 4, "disagree": 2}, "mean_difference": -1.68, "mean_absolute_difference_as_percent_of_the_mean_size": 23.9, "mean_absolute_difference_in_changes_between_members_as_percent_of_their_mean_size": 74.1}}}]}